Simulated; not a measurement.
{"reaction": "InCl3(NH3) → InCl3 + NH3", "what": "Loss of NH3 from amminetrichloroindium as a neutral molecule, in the gas", "ligands": {"NH3": "ammine"}, "about": "Each species is calculated as one uncharged molecule in vacuum, in its lowest form found, whatever its form in a real solid, liquid or vapour. Molecules are chosen to fill series, and some have never been made.", "series": ["Loss of NH3 from MCl3(NH3) as a neutral molecule, in the gas", "Loss of L from InCl3L as a neutral molecule, in the gas", "Loss of NH3 from In(NH3)Z3 as a neutral molecule, in the gas"], "method": {"program": "The DFT code, in Gaussian basis sets, with all electrons and scalar relativity (X2C).", "structures": "Shapes, conformers and spins were searched with the learned potential OrbMol-v2. The lowest few of each spin were then relaxed in PBE0-D3(BJ), which also gave the harmonic vibrations. That used x2c-TZVPPall on C and H, and the energies' basis on other atoms.", "energies": "Single points on those structures, each with a search for lower electronic states, in x2c-TZVPPall (quadruple zeta from K on) with added diffuse functions, and with no counterpoise correction. Open shells are unrestricted, and so is a singlet where that lowers it. Each species has the spin that is lowest in ωB97M-V, which is the main method. ωB97M(2) is a double hybrid.", "CCSD(T)": "On restricted Hartree–Fock orbitals, in x2c-TZVPPall, plus MP2's change on going to x2c-QZVPPall with added diffuse functions. Hf to Hg instead have cc-pwCVTZ-PP and cc-pwCVQZ-PP, with core potentials. The valence is correlated, with any shells just under it, and the rest is frozen. It isn't extrapolated to a complete basis.", "thermal_terms": "An ideal gas at 1 bar, of rigid rotors with PBE0-D3(BJ)'s unscaled harmonic vibrations. The entropy of modes under about 100 cm⁻¹ is damped by Grimme's formula. Only one conformer counts, so entropies and free energies of floppy molecules are rough. All the methods share these terms, and the spin–orbit shift.", "charges_and_bond_orders": "Intrinsic charges and spin populations come from the DFT code's own form of intrinsic atomic orbitals, and bond orders are Wiberg–Mayer indices in similar orbitals.", "spin_orbit_coupling": "Its shift is that of self-consistent two-component PBE0, in a triple-zeta basis with spin–orbit core potentials on heavy atoms. A light degenerate radical has its first-order lowering instead, and a free F, Cl or Br atom has its hydride's shift plus that lowering (an atom's from the DFT code's built-in PBE atom)."}, "check_against_measurements": "On 25 measured binding enthalpies of neutral ligands (mostly CO on transition metals, and amines and ethers on group 13), ωB97M-V is off by a mean of 13 kJ/mol (12%), and misses the marks that were set beforehand. Its changes between like molecules are 52% off, and 23 of the 27 clear ones have the right sign. The other methods' mean errors are PBE0-D3(BJ) 14% (a miss), r²SCAN-D4 17% (a miss), ωB97M(2) 27% (a miss), CCSD(T) 9.9% on 18. CCSD(T)'s leaves out 2 cases with a free Cu atom or opposed spins, withheld by a rule made after this check showed that such values can be far off.", "check_of_the_search": "Of 139 random reactions that were searched again, with 2.5 times the effort and other random starts, 0 of 263 species and 2 of 32 saddles came out over 4 kJ/mol lower. The largest fall in a barrier was 41 kJ/mol (13%). The reaction enthalpies moved by a mean of 0.1 kJ/mol (0.04%). That leaves out 1 whose repeat hadn't ended.", "products_less_reactants": {"enthalpy_at_298_K_kJ_per_mol": {"ωB97M-V": 120.6, "PBE0-D3(BJ)": 119.3, "r²SCAN-D4": 121.8, "ωB97M(2)": 122.1, "CCSD(T)": 119.5}, "agreement": "The 5 values agree on its sign. They span 3 kJ/mol, or 2% of ωB97M-V's.", "its_parts_kJ_per_mol": {"ωB97M-V electronic energy": 129.7, "spin–orbit shift": -0.1, "PBE0-D3(BJ) zero-point energy": -10.9, "heating to 298 K": 1.9}, "PBE0-D3(BJ)_entropy_at_298_K_J_per_mol_K": 132, "ωB97M-V_Gibbs_energy_at_1_bar_kJ_per_mol": {"298 K": 81, "500 K": 53, "700 K": 25}, "D3(BJ)_dispersion's_part_of_PBE0's_value_kJ_per_mol": 8.5}, "the_broken_bond_in_PBE0-D3(BJ)": {"ligand": "NH3", "distances_Å": {"In–N": 2.284}, "bond_order": 0.38, "relaxed_force_constant_N_per_m": 100, "ligand's_intrinsic_charge_e": 0.24, "ligand's_Bader_charge_e": 0.15, "electronic_energy_to_part_the_unrelaxed_fragments_kJ_per_mol": 141, "their_relaxation_afterwards_kJ_per_mol": {"the rest": -13, "the ligand": 0}}, "ceilings_on_the_rate": {"method": "A rough ceiling, as no path was searched: the equilibrium constant, times the rate at which the two products would rejoin if every collision of hard spheres 5 Å across did so, and at most kT/h. A barrier to rejoining, a change of spin or the need to line up makes the real rate lower, perhaps by powers of ten. It's the forward rate alone, in the high-pressure limit, so a small molecule at a reactor's pressure can be far slower, and a surface far faster. The rates aren't checked against measurements, and an error of 10 kJ/mol changes one 8-fold at 300 °C. The methods share their entropies, whose error can be tenfold too, and isn't in the spread.", "200 °C": {"log10_of_the_rate_per_s": {"ωB97M-V": 3.7, "PBE0-D3(BJ)": 3.8, "r²SCAN-D4": 3.6, "ωB97M(2)": 3.5, "CCSD(T)": 3.8}, "spread_across_methods_in_powers_of_ten": 0.3, "in_ωB97M-V": {"set_by": "the products' parting", "ΔH_kJ_per_mol": 119, "log10_of_the_prefactor_of_exp(−ΔH/RT)_per_s": 16.8}}, "300 °C": {"log10_of_the_rate_per_s": {"ωB97M-V": 6.0, "PBE0-D3(BJ)": 6.1, "r²SCAN-D4": 5.9, "ωB97M(2)": 5.9, "CCSD(T)": 6.1}, "spread_across_methods_in_powers_of_ten": 0.3, "in_ωB97M-V": {"set_by": "the products' parting", "ΔH_kJ_per_mol": 118, "log10_of_the_prefactor_of_exp(−ΔH/RT)_per_s": 16.8}}, "400 °C": {"log10_of_the_rate_per_s": {"ωB97M-V": 7.6, "PBE0-D3(BJ)": 7.7, "r²SCAN-D4": 7.6, "ωB97M(2)": 7.5, "CCSD(T)": 7.7}, "spread_across_methods_in_powers_of_ten": 0.2, "in_ωB97M-V": {"set_by": "the products' parting", "ΔH_kJ_per_mol": 116, "log10_of_the_prefactor_of_exp(−ΔH/RT)_per_s": 16.7}}}, "species": [{"species": "InCl3(NH3)", "name": "amminetrichloroindium", "formula": "H3Cl3InN", "spin": "singlet", "starts_relaxed": {"by the learned potential": 32, "by DFT, until clearly higher": 4}, "in_PBE0-D3(BJ)": {"bonds_to_the_centre": [{"ligand": "Cl", "count": 3, "distances_Å": {"In–Cl": 2.329}, "bond_order": 0.84, "relaxed_force_constant_N_per_m": 198, "ligand's_intrinsic_charge_e": -0.41}, {"ligand": "NH3", "count": 1, "distances_Å": {"In–N": 2.284}, "bond_order": 0.38, "relaxed_force_constant_N_per_m": 100, "ligand's_intrinsic_charge_e": 0.24}], "angles_degrees": {"Cl–In–Cl": [118], "Cl–In–N": [98]}, "centre's_charge_e": {"intrinsic": 0.98, "Bader": 1.67}, "dipole_moment_D": 5.83, "highest_filled_level_eV": -8.74, "orbital_gap_eV": 6.93, "zero_point_energy_kJ_per_mol": 109.9, "entropy_at_298_K_J_per_mol_K": 397, "strongest_harmonic_infrared_bands_[cm⁻¹,km/mol]": [[371, 133], [603, 80], [1205, 196], [1651, 41], [3614, 97]], "atoms_Å": "In 0.000 0.000 0.000; Cl -1.690 -1.421 0.740; Cl -0.619 1.911 -1.179; Cl 1.995 0.053 1.202; N 0.724 -1.251 -1.768; H 0.608 -0.737 -2.635; H 1.706 -1.482 -1.660; H 0.195 -2.114 -1.832"}}, {"species": "InCl3", "name": "indium trichloride", "formula": "Cl3In", "spin": "singlet", "starts_relaxed": {"by the learned potential": 16, "by DFT, until clearly higher": 3}, "in_PBE0-D3(BJ)": {"bonds_to_the_centre": [{"ligand": "Cl", "count": 3, "distances_Å": {"In–Cl": 2.294}, "bond_order": 0.93, "relaxed_force_constant_N_per_m": 232, "ligand's_intrinsic_charge_e": -0.34}], "angles_degrees": {"Cl–In–Cl": [120]}, "centre's_charge_e": {"intrinsic": 1.03, "Bader": 1.63}, "dipole_moment_D": 0.0, "highest_filled_level_eV": -9.47, "orbital_gap_eV": 6.54, "zero_point_energy_kJ_per_mol": 8.5, "entropy_at_298_K_J_per_mol_K": 336, "strongest_harmonic_infrared_bands_[cm⁻¹,km/mol]": [[100, 13], [396, 140]], "atoms_Å": "In 0.000 0.000 0.000; Cl 0.502 -2.234 0.143; Cl -2.055 0.668 -0.773; Cl 1.552 1.567 0.632"}}, {"species": "NH3", "name": "ammonia", "formula": "H3N", "smiles": "N", "spin": "singlet"}], "run_times": ["search over shapes, conformers and spins, with the learned potential OrbMol-v2, 3 runs (4 to 8 atoms): 11 to 49 s each on 4 vCPUs (AMD EPYC).", "PBE0-D3(BJ) relaxations and vibrations, in the DFT code, 3 runs (4 to 8 atoms): 7 to 423 s each on 4 vCPUs (AMD EPYC).", "single points in four functionals, with PBE0's charges and bond orders, in the DFT code, 3 runs (4 to 8 atoms): 15 to 104 s each on 4 vCPUs (AMD EPYC).", "PBE0 single points without and with spin–orbit coupling, in the DFT code, 3 runs (4 to 8 atoms): 3 to 13 s each on 4 vCPUs (AMD EPYC).", "CCSD(T) in a triple-zeta basis, and MP2 in a quadruple-zeta one, in the DFT code (8 atoms): 35 s on 16 vCPUs (AMD EPYC).", "CCSD(T) in a triple-zeta basis, and MP2 in a quadruple-zeta one, in the DFT code (4 atoms): 11 s on 8 vCPUs (AMD EPYC).", "CCSD(T) in a triple-zeta basis, and MP2 in a quadruple-zeta one, in the DFT code (4 atoms): 3 s on 4 vCPUs (AMD EPYC).", "PBE0-D3(BJ) single points of the two unrelaxed fragments, in the DFT code (4 atoms): 13 s on 4 vCPUs (AMD EPYC)."]}